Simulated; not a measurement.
{"formula": "La3Al4Si6", "space_group": "P-3m1", "property": "orbital make-up of the electronic states", "method": {"name": "r²SCAN, with Löwdin's projections of the states", "program": "our DFT code", "known_error": "In our tests on 61 crystals, our DFT code and VASP agreed within 0.05 eV on a centre and 1 point on a share nine times in ten, but another choice of orbitals often changes a share by 10 to 60% of itself, and typically moves a centre by 0.1 eV, or by 0.3 for an early metal's d and 0.7 for a metal's p."}, "notes": ["Our DFT code projects the states on free atoms' orbitals, made orthogonal by Löwdin's method, and our own script averages over energy, so counts and shares are approximate.", "A shell's centre is the mean energy of the middle 80% of its filled states, over all its element's atoms, and its marks are the means around their 10% and 90% points. Its count includes its share of the bonds, so a formally empty shell has one too.", "Energies are from the Fermi level, and states are counted down to −12 eV, or −17 for La 5d, Al 3p and Si 3p. A shell may have gaps between its marks, so its centre is a mean and needn't be a level. Weight in a distant band can pull a mark far out, and the centre too.", "Densities of states are of both spins, and are converged to about 5%, except beside narrow peaks and in dips. Those at the Fermi level are averaged over about 0.1 eV, so beside a steep edge they take in its tail.", "The rest of the states lies in shells that aren't named, such as most elements' outer s, or in no orbital, as between the atoms. Most metals' empty p shells aren't projected on, so their neighbours' counts and shares take in part of that weight.", "The d shell of La is wide enough to take in part of the neighbours' states, so its weight in the filled states and at the Fermi level can be too high.", "The f shell of La is empty in the free atom, so its count is mixed in from other states, and its weight in the filled states and at the Fermi level depends much on the projection."], "values": {"filled_shells": {"La 5d": {"electrons_per_atom": 2.2, "centre_eV": -2.65, "lower_mark_eV": -7.6, "upper_mark_eV": -0.5}, "La 4f": {"electrons_per_atom": 0.2, "centre_eV": -1.84, "lower_mark_eV": -5.4, "upper_mark_eV": -0.2}, "Al 3p": {"electrons_per_atom": 1.9, "centre_eV": -4.72, "lower_mark_eV": -9.4, "upper_mark_eV": -1.9}, "Si 3p": {"electrons_per_atom": 3.0, "centre_eV": -3.34, "lower_mark_eV": -6.6, "upper_mark_eV": -1.3}}, "states_at_the_fermi_level_per_eV_per_atom": 0.34, "mean_states_per_eV_per_atom_in_ranges_from_the_fermi_level": {"−1.5 to 0 eV": 0.28, "−0.3 to 0 eV": 0.25, "0 to 0.3 eV": 0.34, "0 to 1.5 eV": 0.57}, "shares_at_the_fermi_level_percent": {"La 5d": 38, "Si 3p": 21, "Al 3p": 12, "La 4f": 8, "the rest": 22}, "states_at_the_fermi_level_per_eV_per_atom_of_its_element": {"La 5d": 0.56, "La 4f": 0.11, "Al 3p": 0.13, "Si 3p": 0.16}}, "structure": {"cell": {"a": 4.193, "c": 18.582}, "sites": [["La", "1a", 0, 0, 0], ["La", "2c", 0, 0, 0.3868], ["Al", "2d", "1/3", "2/3", 0.1406], ["Al", "2d", "1/3", "2/3", 0.7587], ["Si", "2d", "1/3", "2/3", 0.2775], ["Si", "2d", "1/3", "2/3", 0.503], ["Si", "2d", "1/3", "2/3", 0.8955]], "relaxed_in": "r²SCAN", "starting_structure": "a calculated one from the Materials Project"}, "ground_state": {"method": "r²SCAN", "program": "our DFT code", "energy_above_hull_meV_per_atom": 1, "magnetic_order": "none"}, "notes_on_the_results": {"notes": ["Within 1.5 eV of the Fermi level the density of states, per eV and atom and averaged over about 0.1 eV, is highest (0.96) at the upper end of that range. Within 1.5 eV of the Fermi level it is lowest (0.20) at −0.55 eV."]}, "run_times": {"this_property": ["Our DFT code, r²SCAN single point with density of states (13 atoms, 300 k-points, 1,296-point k-mesh for the density of states): 18 s on 16 vCPUs (AMD EPYC)."]}}